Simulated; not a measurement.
{"formula": "Pd14AgGe", "space_group": "Amm2", "property": "orbital make-up of the electronic states", "method": {"name": "r²SCAN, with Löwdin's projections of the states", "program": "our DFT code", "known_error": "In our tests on 61 crystals, our DFT code and VASP agreed within 0.05 eV on a centre and 1 point on a share nine times in ten, but another choice of orbitals often changes a share by 10 to 60% of itself, and typically moves a centre by 0.1 eV, or by 0.3 for an early metal's d and 0.7 for a metal's p."}, "notes": ["Our DFT code projects the states on free atoms' orbitals, made orthogonal by Löwdin's method, and our own script averages over energy, so counts and shares are approximate.", "A shell's centre is the mean energy of the middle 80% of its filled states, over all its element's atoms, and its marks are the means around their 10% and 90% points. Its count includes its share of the bonds, so a formally empty shell has one too.", "Energies are from the Fermi level, and states are counted down to −12 eV, or −17 for Ge 4s and Ge 4p. A shell may have gaps between its marks, so its centre is a mean and needn't be a level. Weight in a distant band can pull a mark far out, and the centre too.", "Densities of states are of both spins, and are converged to about 5%, except beside narrow peaks and in dips. Those at the Fermi level are averaged over about 0.1 eV, so beside a steep edge they take in its tail.", "The rest of the states lies in shells that aren't named, such as most elements' outer s, or in no orbital, as between the atoms. Most metals' empty p shells aren't projected on, so their neighbours' counts and shares take in part of that weight."], "caution": "The crystal's structure or ground state is in some doubt; see the notes after the results.", "values": {"filled_shells": {"Pd 4d": {"electrons_per_atom": 9.3, "centre_eV": -2.49, "lower_mark_eV": -4.6, "upper_mark_eV": -0.5}, "Ag 4d": {"electrons_per_atom": 9.8, "centre_eV": -4.59, "lower_mark_eV": -5.6, "upper_mark_eV": -2.1}, "Ge 4s": {"electrons_per_atom": 1.5, "centre_eV": -8.92, "lower_mark_eV": -10.1, "upper_mark_eV": -1.7}, "Ge 4p": {"electrons_per_atom": 2.6, "centre_eV": -4.32, "lower_mark_eV": -5.9, "upper_mark_eV": -1.4}}, "states_at_the_fermi_level_per_eV_per_atom": 1.16, "mean_states_per_eV_per_atom_in_ranges_from_the_fermi_level": {"−1.5 to 0 eV": 1.68, "−0.3 to 0 eV": 1.59, "0 to 0.3 eV": 0.86, "0 to 1.5 eV": 0.41}, "shares_at_the_fermi_level_percent": {"Pd 4d": 92, "Ge 4p": 1, "Ge 4s": 1, "the rest": 6}, "states_at_the_fermi_level_per_eV_per_atom_of_its_element": {"Pd 4d": 1.22, "Ag 4d": 0.083, "Ge 4s": 0.11, "Ge 4p": 0.26}}, "structure": {"cell": {"a": 9.052, "b": 5.597, "c": 9.503}, "sites": [["Pd", "2a", 0, 0, 0], ["Pd", "2a", 0, 0, 0.4995], ["Pd", "4c", 0.2465, 0, 0.1703], ["Pd", "4c", 0.2526, 0, 0.6705], ["Pd", "4d", 0, 0.2488, 0.7505], ["Pd", "4e", 0.5, 0.2493, 0.0931], ["Pd", "8f", 0.2542, 0.2456, 0.9194], ["Ag", "2b", 0.5, 0, 0.3408], ["Ge", "2b", 0.5, 0, 0.8453]], "relaxed_in": "r²SCAN", "starting_structure": "a calculated one from the Alexandria database"}, "ground_state": {"method": "r²SCAN", "program": "our DFT code", "energy_above_hull_meV_per_atom": 56, "magnetic_order": "ferromagnetic", "kind_of_order_is_decided_in_this_method": false}, "notes_on_the_results": {"notes": ["Within 1.5 eV of the Fermi level the density of states, per eV and atom and averaged over about 0.1 eV, is highest (1.96) at −0.35 eV. Within 1.5 eV of the Fermi level it is lowest (0.23) at +1.35 eV.", "The remaining notes are on the crystal's structure and ground state.", "The magnetic order is undecided, since the lowest states are too close to rank with confidence. DFT often gives a metal weak moments that the real one lacks, so this one's may not be real."]}, "run_times": {"this_property": ["Our DFT code, r²SCAN single point with density of states (16 atoms, 256 k-points, 1,568-point k-mesh for the density of states, spin-polarised): 8.3 min on 16 vCPUs (Intel Xeon)."]}}